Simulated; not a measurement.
{"formula": "La2NiMnO6", "space_group": "R-3", "property": "surface energy and band edges", "of": {"face": "(1 0 -1 4)", "termination": "2 O, with La2NiMnO2 at 1.20 Å beneath it as cut"}, "method": {"name": "r²SCAN+U (U = 2.4 eV on Ni and 1.7 eV on Mn) on a slab, with HSE06 for the band edges that are marked so", "program": "dft", "known_error": "Magnets with a gap are untested, and on ten faces of other crystals ionisation energies were on average 0.8 eV too low in r²SCAN and 0.4 eV off in HSE06, and up to 1.7 and 1.1 too low. No slab in those tests had a U."}, "notes": ["The slab was started in the crystal's magnetic order, and no other was tried at the face.", "The band edges are the crystal's own, and leave out the face's states in the gap.", "The moments are sizes, for each element's outermost atoms, however deep those lie. Each is within a sphere whose radius is about 0.4 of its atom's shortest bond, so a change in that bond at the face changes the value by that alone.", "The cut breaks 18.7 La–O (2.72 to 2.76 Å), 4.7 Mn–O (1.90 Å) and 4.7 Ni–O (2.03 Å) bonds per nm², for the two new faces together.", "With a U, the d or f electrons at a face may have several states, and no other was sought.", "The slab is bare and stoichiometric. A learned potential (PET-OMat) chose its cut and starting positions, from which r²SCAN+U relaxed it, with its middle held. A reconstruction may have been missed.", "The remaining notes are on the crystal's structure and ground state.", "In our tests on oxides, the gap in r²SCAN with a U missed measured ones by 0.5 eV on average, and was about as often too wide as too narrow.", "r²SCAN+U can choose the wrong magnetic order, or give one to a crystal that really has none."], "values": {"surface_energy_J_per_m2": 1.34, "ionisation_energy_eV": 6.04, "electron_affinity_eV": 4.22, "ionisation_energy_hse06_eV": 6.57, "electron_affinity_hse06_eV": 3.85, "gap_at_face_eV": 1.35, "filled_surface_states_above_valence_top_eV": 0.11, "empty_surface_states_below_conduction_bottom_eV": 0.37, "tensile_surface_stress_averaged_over_directions_N_per_m": 1.1, "outer_atoms_move_out_from_slab_middle_A": {"O": -0.23}, "moment_within_spheres_of_topmost_atoms_μB": {"Mn": 2.61, "Ni": 1.62}, "their_moment_within_spheres_in_the_crystal_μB": {"Mn": 2.73, "Ni": 1.64}}, "structure": {"cell": {"a": 5.521, "c": 13.227}, "sites": [["La", "6c", 0, 0, 0.2501], ["Ni", "3a", 0, 0, 0], ["Mn", "3b", 0, 0, 0.5], ["O", "18f", 0.0127, 0.4463, 0.2483]], "relaxed_in": "r²SCAN+U (U = 2.4 eV on Ni and 1.7 eV on Mn)", "starting_structure": "a calculated one from the Open Quantum Materials Database", "slab": {"atoms": 60, "thickness_A": 16.3, "surface_cell": {"a": 5.52, "b": 7.75, "gamma": 90.0}}}, "ground_state": {"method": "r²SCAN+U", "program": "dft", "energy_above_hull_meV_per_atom": 0, "magnetic_order": "ferromagnetic"}, "run_times": {"this_property": ["The learned potential PET-OMat, first guess at the structure, which DFT may not use (10 atoms): 11 s on 4 vCPUs (AMD EPYC).", "The learned potential PET-OMat, screening and relaxations of candidate slabs, 3 runs (at most 96 atoms): from 75 s (1 face) to 4.0 min (13 faces) on 16 vCPUs (AMD EPYC), summing to 7.9 min.", "r²SCAN+U relaxation in a fixed cell, 6 runs (spin-polarised, cell with vacuum): from 39 s (40 atoms, 9 k-points, 5 steps) to 2.6 min (100 atoms, 6 k-points, 7 steps) on 16 vCPUs (AMD EPYC), summing to 7.7 min.", "r²SCAN+U single point, 10 runs (spin-polarised): from 19 s (20 atoms, 72 k-points) to 2.7 min (100 atoms, 12 k-points, cell with vacuum) on 16 vCPUs (AMD EPYC), summing to 8.5 min.", "r²SCAN+U single point, 2 runs (10 atoms, 108 k-points, spin-polarised): 24 to 25 s each on 4 vCPUs (AMD EPYC).", "r²SCAN+U single point with band energies, 3 runs (12 k-points, spin-polarised, cell with vacuum): from 1.7 min (60 atoms, bands at 29 k-points) to 4.8 min (100 atoms, bands at 22 k-points) on 16 vCPUs (AMD EPYC), summing to 8.6 min.", "r²SCAN+U single point with band energies (10 atoms, 4×4×4 k-mesh, bands at 1 k-point, spin-polarised): 12 s on 4 vCPUs (AMD EPYC).", "HSE06 single point with band energies (10 atoms, 4×4×4 k-mesh, bands at 2 k-points, spin-polarised): 28 s on 16 vCPUs (AMD EPYC).", "HSE06 single point, 2 runs (40 atoms, 6 k-points, spin-polarised, cell with vacuum): 41 to 56 min each on 16 vCPUs (AMD EPYC).", "HSE06 single point, unfinished (60 atoms, 6 k-points, spin-polarised, cell with vacuum): 5.0 h on 16 vCPUs (AMD EPYC).", "Together these used 115 vCPU-hours.", "These runs were for 3 cuts of its faces together."]}}